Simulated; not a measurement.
{"formula": "MgV2O6", "space_group": "C2/m", "property": "band gap under pressure", "method": {"name": "r²SCAN, from cells of slightly less and more volume with the shape and atoms relaxed, at 0 K", "program": "dft", "known_error": "In our tests of r²SCAN on nine mostly stiff crystals without moments, the gap's dE/d ln V was on average 1.0 eV from the measured one and its dE/dP 7 meV per GPa, though a soft crystal's error per GPa can be many times that."}, "notes": ["The remaining notes are on the crystal's structure and ground state.", "A real form can lie above another if it is made at high pressure or temperature. DFT can also misrank two forms, as r²SCAN puts rutile above anatase, and hcp Co above bcc.", "In our tests on thirteen oxides of pentavalent V, the gap in r²SCAN was from 13% narrower than the measured one to 30% wider, and more often wider."], "caution": "The crystal's structure or ground state is in some doubt; see the notes after the results.", "values": {"gap_slope_with_pressure_meV_per_GPa": -66.5, "gap_slope_with_log_volume_eV": 2.0, "least_direct_gap_slope_with_log_volume_eV": 2.22, "hydrostatic_bulk_modulus_GPa": 30.1}, "structure": {"cell": {"a": 9.327, "b": 3.439, "c": 6.785, "beta": 111.56}, "sites": [["Mg", "2a", 0, 0, 0], ["V", "4i", 0.1953, 0, 0.6597], ["O", "4i", 0.0418, 0, 0.7268], ["O", "4i", 0.3084, 0, 0.4363], ["O", "4i", 0.3489, 0, 0.8853]], "relaxed_in": "r²SCAN", "starting_structure": "a calculated one from the Open Quantum Materials Database"}, "ground_state": {"method": "r²SCAN", "program": "dft", "energy_above_hull_meV_per_atom": 13, "band_gap_eV": 3.0, "magnetic_order": "none"}, "notes_on_the_results": {"notes": ["With 0.5% less and more volume (steps of 0.005 in ln V), and the shape and atoms relaxed, the pressure changes by +0.158 and −0.142 GPa, which is a bulk modulus of 30.1 GPa. Each 1% of volume changes a by 0.27%, b by −0.11% and c by 0.50%, and the angles too.", "The r²SCAN gap changes by −10.0 meV when squeezed and by +10.0 meV when stretched, so dE/d ln V is 2.00 eV and dE/dP is −66.5 meV per GPa.", "The least direct gap changes by −11.1 meV when squeezed and by +11.1 meV when stretched, so its dE/d ln V is 2.22 eV and its dE/dP is −73.8 meV per GPa.", "The usual steps of 2%, with a looser tolerance on the forces, were set aside, since their pressures changed unevenly. That may be the crystal's own response, in which case these results hold only for small changes of volume, or it may be numerical, as where a run ends in a higher electronic state. Even at the small step the two sides' moduli differ by about a tenth or more, so their mean is rough.", "The three cells that give the values were all relaxed in the DFT code. The run times, inputs and messages also cover those of the larger steps.", "The remaining notes are on the crystal's structure and ground state.", "The crystal's relaxation began in space group P-1 with 9 atoms in the primitive cell, and ended within 0.03 Å of the higher symmetry of space group C2/m.", "The crystal lies 13 meV per atom above another structure of this formula, one built by analogy with a form of NiV₂O₆, in space group C2/c."]}, "run_times": {"this_property": ["r²SCAN relaxation in a fixed cell, 9 runs (9 atoms, 450 k-points): from 7 s (5 steps) to 16 s (4 steps) on 16 vCPUs (AMD EPYC), summing to 1.8 min.", "r²SCAN single point with band energies, 3 runs (9 atoms, 108 k-points): from 8 s (bands at 94 k-points) to 36 s (bands at 90 k-points) on 4 vCPUs, summing to 79 s.", "r²SCAN relaxation in a fixed cell, 3 runs (9 atoms, 450 k-points): from 18 s (2 steps) to 32 s (4 steps) on 4 vCPUs (Intel Xeon), summing to 71 s.", "r²SCAN single point with band energies, 3 runs (9 atoms): from 7 s to 8 s (both of those: 108 k-points, bands at 94 k-points) on 4 vCPUs (Intel Xeon), summing to 22 s.", "Together these used 40 vCPU-minutes."]}}